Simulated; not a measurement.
{"material": "amorphous Al₅₂Si₃₄Mg₁₄ oxide", "family": "silicate glasses and oxynitrides", "design": {"base": "Al", "second": "Si", "second_percent": 34, "third": "Mg", "third_percent": 14, "fourth": null, "fourth_percent": 0, "nitrogen": 0}, "nominal_atomic_percent": {"Al": 20.0, "Mg": 5.38, "O": 61.54, "Si": 13.08}, "method": "One cell of this glass, which learned potentials quenched from the melt and DFT then relaxed. One cell's values scatter about the glass's. Springs kept the hot anions from pairing. So fast a quench leaves more disorder than a real glass has, and the composition may really crystallise or unmix. VASP then calculated the cells in r²SCAN+rVV10 at one k-point, without spin. A cell counts as relaxed if no force is over 0.15 eV/Å. A learned potential proposes how the ions follow a strain or a field, and directions in which it slides are pinned. That can leave one cell's modulus a fifth too high. The moduli are Voigt's averages, an upper bound. Neighbours are counted within 1.32 times the cation's usual distance to its three nearest anions, and their means are over the cations. The mean bond length averages each kind of bond's median. The formation energy is from the elements' crystals and molecules, whose runs had their own cutoff and k-meshes, with no correction. The electrons' responses are plain r²SCAN's. The spectrum is of independent electrons on a finer mesh, with the empty bands raised by HSE06's shift. Tauc's line is fitted where α is 30,000 to 200,000 per cm, and no gap is given where it ends well below the cells' lowest transitions. The index is at 633 nm, from ε∞ in a finite field, with that spectrum's dispersion.", "check_against_measurements": {"summary": "Against measurements on dense films and bulk glasses of oxides and oxynitrides, this method's mean error, and its root-mean-square error in a change, were: density 1% low and 5% (45 cases); Young's modulus 18% low and 21% (29 cases); index 1% high and 3% (34 cases); dielectric constant κ 3% low and 37% (76 cases); Tauc gap 13% low and 23% (31 cases, and 1 with no value). Over amorphous materials of all sorts, they were 1% high and 2% for 50 bond lengths, and 1% high and 13% for 53 coordination numbers. No formation energy or thermal conductivity was compared.", "properties": {"density": {"bar": "met", "least_change_taken_as_resolved": "12%"}, "Young's modulus": {"bar": "missed, with an error in a change of 21% (23% among films), against a bar of 11% and 64% for predicting no change", "least_change_taken_as_resolved": "26%"}, "refractive index": {"bar": "missed, with an error in a change of 4.1% among films, against a bar of 3.5% and 19% for predicting no change", "least_change_taken_as_resolved": "7%"}, "dielectric constant κ": {"bar": "missed, with an error in a change of 37% (45% among films), against a bar of 15% and 90% for predicting no change", "least_change_taken_as_resolved": "45%"}, "Tauc gap": {"bar": "missed, with an error in a change of 23%, against a bar of 9% and 39% for predicting no change", "least_change_taken_as_resolved": "26%"}, "mean bond length": {"bar": "missed, with an error in a change of 2.7% among films, against a bar of 2% and 22% for predicting no change", "least_change_taken_as_resolved": "4%"}, "mean coordination number": {"bar": "missed, with an error in a change of 13% (15% among films), against a bar of 10% and 69% for predicting no change", "least_change_taken_as_resolved": "17%"}}}, "atoms_in_the_cell": {"Al": 20, "Mg": 5, "O": 61, "Si": 13}, "density_g_per_cm3": 2.814, "youngs_modulus_gpa": 104.845, "mean_coordination": 4.316, "mean_bond_length_angstrom": 1.772, "formation_energy_ev_per_atom": -3.077, "static_dielectric_constant": 6.817, "refractive_index": 1.604, "tauc_gap_ev": 5.444, "bulk_modulus_gpa": 66.838, "shear_modulus_gpa": 42.325, "electronic_dielectric_constant": 2.538, "hse06_gap_between_levels_at_gamma_ev": 5.502, "failures": [], "structure_from_the_learned_potential": {"cubic_cell_side_angstrom": 10.645, "positions_angstrom": {"Al": [[6.755, 9.827, 6.026], [6.257, 10.353, 9.014], [1.719, 5.539, 10.062], [2.932, 5.521, 4.477], [7.472, 2.074, 6.998], [3.25, 6.178, 7.097], [9.127, 9.909, 10.098], [7.264, 6.549, 3.871], [5.375, 0.959, 3.304], [5.285, 2.229, 9.553], [1.654, 6.033, 2.045], [8.744, 6.832, 6.305], [0.934, 7.796, 8.283], [2.229, 2.98, 1.516], [4.725, 6.582, 2.096], [10.357, 4.753, 4.325], [0.456, 7.764, 0.3], [4.64, 8.12, 4.667], [7.533, 3.443, 4.026], [9.845, 7.673, 3.35]], "Mg": [[8.852, 6.531, 9.779], [7.03, 4.358, 0.319], [6.606, 9.0, 2.616], [5.916, 4.918, 5.927], [3.747, 9.199, 7.262]], "O": [[3.315, 2.095, 0.436], [7.049, 3.322, 5.711], [10.453, 0.219, 0.105], [9.888, 0.812, 3.636], [3.351, 3.178, 2.817], [4.328, 0.232, 2.12], [4.873, 5.48, 7.45], [2.575, 7.678, 7.727], [1.662, 0.934, 8.947], [5.985, 2.705, 3.237], [1.723, 4.563, 0.882], [1.297, 5.149, 3.649], [2.431, 10.296, 0.496], [9.643, 6.386, 4.672], [6.482, 1.454, 8.411], [3.413, 9.255, 5.211], [3.779, 6.803, 5.503], [5.496, 4.058, 9.624], [10.377, 10.454, 6.068], [4.801, 6.659, 9.775], [0.361, 6.561, 9.455], [8.723, 2.972, 7.81], [1.032, 9.016, 9.535], [5.128, 4.888, 1.792], [4.529, 4.606, 4.464], [2.983, 0.334, 6.861], [0.72, 2.345, 2.059], [7.624, 0.65, 6.023], [5.935, 9.386, 4.526], [10.484, 3.985, 5.833], [5.626, 9.674, 7.393], [7.161, 6.342, 0.064], [2.073, 6.965, 0.504], [4.362, 1.078, 4.715], [7.365, 4.962, 3.247], [8.882, 4.519, 9.98], [0.115, 9.004, 3.92], [3.918, 2.346, 8.407], [5.42, 7.976, 1.203], [0.377, 4.263, 8.321], [6.607, 8.674, 9.543], [4.854, 0.345, 10.065], [7.64, 0.099, 10.558], [6.416, 2.337, 0.464], [10.305, 8.014, 7.114], [8.134, 7.864, 3.062], [9.365, 3.384, 3.574], [2.143, 5.081, 6.253], [8.854, 5.775, 7.754], [6.854, 0.351, 2.41], [8.201, 8.675, 6.225], [8.716, 1.987, 1.576], [3.161, 6.505, 2.9], [7.158, 6.394, 5.619], [5.594, 7.148, 3.523], [2.964, 5.18, 8.891], [9.415, 8.269, 10.638], [1.803, 2.561, 6.869], [9.032, 10.043, 8.357], [0.119, 7.014, 1.985], [1.704, 0.477, 4.478]], "Si": [[1.044, 3.962, 6.847], [9.932, 2.085, 2.647], [9.465, 9.464, 6.945], [9.312, 4.293, 8.439], [0.203, 10.485, 4.502], [7.387, 1.198, 1.089], [4.773, 3.854, 3.024], [3.77, 0.551, 0.664], [4.614, 5.236, 9.034], [6.066, 7.475, 10.423], [2.646, 1.615, 7.854], [3.122, 0.212, 5.188], [1.224, 10.557, 10.099]]}}, "structure_relaxed_by_dft": {"cubic_cell_side_angstrom": 10.572, "positions_angstrom": {"Al": [[6.69, 9.8, 5.932], [6.222, 10.278, 8.936], [1.612, 5.421, 9.905], [2.928, 5.459, 4.417], [7.435, 2.072, 6.983], [3.23, 6.154, 7.015], [9.038, 9.837, 10.03], [7.243, 6.508, 3.848], [5.426, 0.783, 3.433], [5.209, 2.205, 9.525], [1.661, 5.956, 1.979], [8.702, 6.793, 6.275], [0.899, 7.769, 8.207], [2.243, 2.935, 1.489], [4.736, 6.511, 2.065], [10.291, 4.721, 4.295], [0.455, 7.705, 0.29], [4.564, 8.116, 4.563], [7.511, 3.386, 4.029], [9.812, 7.624, 3.326]], "Mg": [[8.763, 6.492, 9.734], [6.951, 4.319, 0.384], [6.602, 8.93, 2.512], [5.902, 4.896, 5.894], [3.704, 9.132, 7.207]], "O": [[3.384, 2.057, 0.455], [7.048, 3.327, 5.723], [10.344, 0.202, 0.166], [9.777, 0.767, 3.557], [3.321, 3.179, 2.812], [4.363, 0.166, 2.166], [4.855, 5.48, 7.384], [2.526, 7.633, 7.644], [1.601, 0.994, 8.96], [5.986, 2.612, 3.271], [1.69, 4.479, 0.826], [1.296, 5.089, 3.599], [2.396, 10.232, 0.567], [9.594, 6.356, 4.646], [6.422, 1.452, 8.363], [3.364, 9.239, 5.142], [3.744, 6.789, 5.419], [5.456, 4.029, 9.558], [10.307, 10.419, 6.023], [4.731, 6.622, 9.7], [0.301, 6.545, 9.361], [8.725, 2.895, 7.815], [1.022, 8.984, 9.463], [5.163, 4.811, 1.791], [4.542, 4.57, 4.442], [2.892, 0.314, 6.851], [0.745, 2.266, 2.008], [7.569, 0.687, 5.945], [5.838, 9.487, 4.385], [10.368, 4.021, 5.845], [5.579, 9.615, 7.296], [7.086, 6.288, 0.091], [2.048, 6.86, 0.43], [4.315, 1.153, 4.749], [7.359, 4.912, 3.249], [8.829, 4.49, 9.969], [0.171, 8.937, 3.903], [3.868, 2.332, 8.362], [5.373, 7.939, 1.172], [0.423, 4.255, 8.331], [6.593, 8.589, 9.421], [4.812, 0.27, 9.997], [7.557, 0.092, 10.478], [6.319, 2.307, 0.485], [10.18, 7.967, 7.047], [8.105, 7.821, 3.037], [9.338, 3.329, 3.565], [2.139, 5.04, 6.183], [8.784, 5.712, 7.717], [6.89, 0.327, 2.408], [8.113, 8.655, 6.118], [8.651, 2.031, 1.52], [3.164, 6.436, 2.837], [7.113, 6.38, 5.59], [5.587, 7.146, 3.488], [2.925, 5.127, 8.779], [9.333, 8.212, 0.014], [1.753, 2.534, 6.814], [8.927, 9.996, 8.292], [0.136, 6.954, 1.961], [1.671, 0.556, 4.437]], "Si": [[1.036, 3.954, 6.814], [9.873, 2.057, 2.589], [9.359, 9.436, 6.869], [9.257, 4.25, 8.431], [0.199, 10.432, 4.454], [7.33, 1.196, 1.085], [4.785, 3.763, 3.026], [3.788, 0.494, 0.715], [4.566, 5.196, 8.957], [6.01, 7.424, 10.321], [2.584, 1.608, 7.831], [3.071, 0.271, 5.176], [1.196, 10.502, 10.088]]}}, "run_times": ["melt and quench on the learned potential PET-MAD-S 1.6 (with VASP's single points, to correct its pressure), 6 runs (99 to 101 atoms): 5,189 to 6,535 s each on 4 vCPUs (AMD EPYC).", "r²SCAN+rVV10 relaxation in VASP, 6 runs (99 to 101 atoms): 257 to 438 s each on 16 vCPUs (AMD EPYC).", "r²SCAN response to a field in VASP, 4 runs (99 to 101 atoms): 826 to 1,181 s each on 16 vCPUs (AMD EPYC).", "r²SCAN+rVV10 force constants in VASP, 4 runs (99 to 101 atoms): 347 to 643 s each on 16 vCPUs (AMD EPYC, Intel Xeon).", "r²SCAN+rVV10 elastic constants in VASP, 6 runs (99 to 101 atoms): 704 to 1,426 s each on 16 vCPUs (AMD EPYC, Intel Xeon).", "HSE06 levels in VASP, 4 runs (99 to 101 atoms): 85 to 158 s each on 16 vCPUs (AMD EPYC, Intel Xeon).", "r²SCAN optical spectrum in VASP, 4 runs (99 to 101 atoms): 387 to 608 s each on 16 vCPUs (AMD EPYC, Intel Xeon)."]}